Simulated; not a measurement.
{"formula": "Nb2NiRuSn2", "space_group": "I-42d", "property": "orbital make-up of the electronic states", "method": {"name": "r²SCAN, with Löwdin's projections of the states", "program": "our DFT code", "known_error": "In our tests on 61 crystals, our DFT code and VASP agreed within 0.05 eV on a centre and 1 point on a share nine times in ten, but another choice of orbitals often changes a share by 10 to 60% of itself, and typically moves a centre by 0.1 eV, or by 0.3 for an early metal's d and 0.7 for a metal's p."}, "notes": ["Our DFT code projects the states on free atoms' orbitals, made orthogonal by Löwdin's method, and our own script averages over energy, so counts and shares are approximate.", "A shell's centre is the mean energy of the middle 80% of its filled states, over all its element's atoms, and its marks are the means around their 10% and 90% points. Its count includes its share of the bonds, so a formally empty shell has one too.", "Energies are from the valence-band top, and states are counted down to −12 eV, or −17 for Nb 4d, Sn 5s and Sn 5p. A shell may have gaps between its marks, so its centre is a mean and needn't be a level. Weight in a distant band can pull a mark far out, and the centre too.", "The shares of the highest filled and the lowest empty state are means over any states that are degenerate with them. Those within 0.3 eV can differ, since a flatter band nearby can outweigh that state.", "The rest of the states lies in shells that aren't named, such as most elements' outer s, or in no orbital, as between the atoms. Most metals' empty p shells aren't projected on, so their neighbours' counts and shares take in part of that weight.", "These states are calculated without spin–orbit coupling, which would split Sn 5p.", "The remaining notes are on the crystal's structure and ground state.", "In an intermetallic compound, boride, carbide or silicide of a transition metal, the gap in r²SCAN can be too wide as well as too narrow."], "structure": {"cell": {"a": 6.085, "c": 12.134}, "sites": [["Nb", "8d", 0.2532, 0.25, 0.125], ["Ni", "4a", 0, 0, 0], ["Ru", "4b", 0, 0, 0.5], ["Sn", "8d", 0.7626, 0.25, 0.125]], "relaxed_in": "r²SCAN", "starting_structure": "a calculated one from the Open Quantum Materials Database"}, "values": {"filled_shells": {"Nb 4d": {"electrons_per_atom": 4.2, "centre_eV": -2.13, "lower_mark_eV": -5.0, "upper_mark_eV": -0.6}, "Ni 3d": {"electrons_per_atom": 8.8, "centre_eV": -2.46, "lower_mark_eV": -3.5, "upper_mark_eV": -1.6}, "Ru 4d": {"electrons_per_atom": 7.4, "centre_eV": -2.44, "lower_mark_eV": -4.1, "upper_mark_eV": -0.9}, "Sn 5s": {"electrons_per_atom": 1.3, "centre_eV": -7.95, "lower_mark_eV": -9.0, "upper_mark_eV": -4.3}, "Sn 5p": {"electrons_per_atom": 2.9, "centre_eV": -2.88, "lower_mark_eV": -4.8, "upper_mark_eV": -0.7}}, "shares_within_0.3_eV_of_the_valence_band_top_percent": {"Nb 4d": 40, "Sn 5p": 26, "Ru 4d": 25, "Ni 3d": 3, "the rest": 5}, "shares_within_0.3_eV_of_the_conduction_band_bottom_percent": {"Nb 4d": 58, "Ni 3d": 22, "Sn 5p": 11, "Ru 4d": 7, "the rest": 2}, "shares_of_the_highest_filled_state_percent": {"Sn 5p": 39, "Nb 4d": 29, "Ru 4d": 23, "Ni 3d": 4, "the rest": 4}, "shares_of_the_lowest_empty_state_percent": {"Nb 4d": 53, "Ni 3d": 29, "Sn 5p": 10, "Ru 4d": 6, "the rest": 1}}, "ground_state": {"method": "r²SCAN", "program": "our DFT code", "energy_above_hull_meV_per_atom": 0, "magnetic_order": "none"}, "run_times": {"this_property": ["Our DFT code, r²SCAN single point with density of states (12 atoms, 6×6×6 k-mesh, 10×10×10 k-mesh for the density of states): 29 s on 16 vCPUs (AMD EPYC)."]}}